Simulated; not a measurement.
{"formula": "RbMn(CO3)2", "space_group": "P-1", "property": "effective masses", "method": {"name": "r²SCAN+U without spin–orbit coupling or phonons, as the bare bands' conductivity masses, averaged over each edge's carriers at 300 K", "program": "The DFT code and BoltzTraP2 26.3.1"}, "notes": ["A carrier's mass is the harmonic mean over directions.", "The distance to the next band is the least at one k-point, among the states within 0.1 eV of the edge.", "The moments are held in their order, which a real crystal may have lost at 300 K. Another order, even of nearly the same energy, can halve or double a heavy mass.", "Values are capped at 50 mₑ. A heavier mass is only rough, and the interpolation's noise can make it far too light.", "These masses can depend strongly on the U, and with the same U two codes differed by a quarter in one of our tests. Real carriers in such a crystal may hop as small polarons, which are left out.", "The remaining notes are on the crystal's structure and ground state.", "In our tests on oxides, the gap in r²SCAN with a U missed measured ones by 0.5 eV on average, and was about as often too wide as too narrow.", "r²SCAN+U can choose the wrong magnetic order, or give one to a crystal that really has none."], "caution": "Some of these results are doubtful; see the notes after them.", "values": {"electron_mass_mₑ": 15, "electron_masses_by_direction_mₑ": {"along a": 5.9, "at 30° from [01−1]": 41, "at 18° from the normal to the ab plane": "over 50"}, "electron_density_of_states_mass_mₑ": 14, "effective_density_of_conduction_states_at_300_K_per_cm3": 1.3e+21, "distance_to_the_next_conduction_band_of_its_spin_eV": 2.12, "hole_mass_mₑ": 13, "hole_masses_by_direction_mₑ": {"at 15° from [110]": 6.2, "at 14° from a": 15, "at 4° from the normal to the ab plane": "over 50"}, "hole_density_of_states_mass_mₑ": 13, "effective_density_of_valence_states_at_300_K_per_cm3": 1.1e+21, "distance_to_the_next_valence_band_of_its_spin_eV": 0.37}, "structure": {"cell": {"a": 4.705, "b": 4.919, "c": 6.917, "alpha": 92.51, "beta": 107.42, "gamma": 118.16}, "sites": [["Rb", "1a", 0, 0, 0], ["Mn", "1g", 0, 0.5, 0.5], ["C", "2i", 0.449, 0.2416, 0.6753], ["O", "2i", 0.2066, 0.2975, 0.6798], ["O", "2i", 0.2696, 0.5244, 0.331], ["O", "2i", 0.4165, 0.9764, 0.6953]], "relaxed_in": "r²SCAN+U (U = 1.7 eV on Mn)", "starting_structure": "a guess, made by putting other elements into another crystal's structure, and relaxing or resizing it with learned potentials"}, "ground_state": {"method": "r²SCAN+U", "program": "dft", "energy_above_hull_meV_per_atom": 0, "magnetic_order": "antiferromagnetic"}, "notes_on_the_results": {"notes": ["Electrons: 5.89 mₑ along a, 40.8 at 30° from [01−1] and 150 at 18° from the normal to the ab plane, with a harmonic mean of 14.9. Their density-of-states mass, with all bands and valleys, is 13.8 mₑ. At the edge's own wavevector, the next band of its spin lies 2.19 eV higher. Among the states within 0.1 eV of the edge, that vertical distance falls to about 2.12 eV.", "Holes: 6.22 mₑ at 15° from [110], 15.4 at 14° from a and 81 at 4° from the normal to the ab plane, with a harmonic mean of 12.6. Their density-of-states mass, with all bands and valleys, is 12.7 mₑ. At the edge's own wavevector, the next band of its spin lies 0.73 eV lower. Among the states within 0.1 eV of the edge, that vertical distance falls to about 0.37 eV.", "The gap of these bands, 1.54 eV, is well under HSE06's, 2.98, but HSE06 can overstate the gaps of such compounds, so either may be the nearer.", "The magnetic cell is twice as large as the crystal's primitive cell. That folds the bands, so the next band can be the same one, brought from another wavevector.", "The remaining notes are on the crystal's structure and ground state.", "Learned potentials relaxed some other structures of this formula and put them higher, and DFT didn't calculate them, so one may still be lower."], "on_the_method": {"known_error": "We have no test on magnets or on bands as narrow as its electrons' and holes', whose masses depend strongly on the functional and the U, and whose real carriers often hop as small polarons."}}, "run_times": {"this_property": ["r²SCAN+U single point with band energies, 4 runs (20 atoms, 160 k-points, spin-polarised): from 49 s (bands at 310 k-points) to 1.7 min (bands at 320 k-points) on 16 vCPUs (Intel Xeon), summing to 4.5 min.", "BoltzTraP2, band interpolation and Boltzmann transport (20 atoms, 6 bands, 383 irreducible k-points): 4 s on 4 vCPUs (Intel Xeon).", "Together these used 73 vCPU-minutes."]}}